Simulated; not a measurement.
{"formula": "C6H3Br3O2", "space_group": "P2_12_12_1", "property": "refractive index and optical absorption", "method": {"name": "r²SCAN+rVV10 by independent particles, moved to HSE06's gap, without excitons, local fields, phonons or spin–orbit coupling", "program": "dft", "known_error": "In our tests on three crystals of molecules or rare-gas atoms the refractive index was 6 to 9% too high, partly because their relaxed cells are denser than the measured ones."}, "notes": ["Local fields, which are strong in a molecule or a molecular ion, would lower the index most along its bonds, and can halve the birefringence, though they hardly changed a carbonate's.", "The onsets rest on HSE06's gap, which is too narrow in such crystals, and leave out excitons, which lower a real edge and so take back much of that error, or reverse it. In our two tests, that gap lay 0.3 and 0.4 eV above the measured edge of absorption.", "The remaining notes are on the crystal's structure and ground state.", "In a crystal of molecules, the gap in r²SCAN+rVV10 was typically 35 to 45% narrower than by G₀W₀ in our tests."], "values": {"refractive_index_at_long_wavelengths": 1.88, "electronic_permittivity": 3.54, "refractive_index_at_589_nm": 1.93, "refractive_index_at_589_nm_by_polarisation": {"along a": 1.74, "along b": 1.95, "along c": 2.09}, "birefringence_at_long_wavelengths": 0.31, "birefringence_at_589_nm": 0.347, "abbe_number": 23, "onset_of_direct_absorption_at_1_per_μm_eV": 4.46, "onset_above_band_gap_eV": 0.26, "onset_of_direct_absorption_at_10_per_μm_eV": 4.57, "direct_absorption_at_589_nm_per_μm": 0, "efficiency_of_an_ideal_solar_cell_0.5_μm_thick_by_direct_absorption_percent": 0.0}, "structure": {"cell": {"a": 4.037, "b": 12.765, "c": 15.294}, "sites": [["C", "4a", 0.0254, 0.0974, 0.1464], ["C", "4a", 0.0686, 0.077, 0.9912], ["C", "4a", 0.1132, 0.4837, 0.5064], ["C", "4a", 0.1378, 0.1335, 0.0664], ["C", "4a", 0.1561, 0.5046, 0.3477], ["C", "4a", 0.2233, 0.4496, 0.4246], ["H", "4a", 0.1192, 0.4608, 0.6302], ["H", "4a", 0.1255, 0.595, 0.7757], ["H", "4a", 0.2162, 0.7955, 0.5629], ["O", "4a", 0.1842, 0.4251, 0.5767], ["O", "4a", 0.2424, 0.5289, 0.7687], ["Br", "4a", 0.0431, 0.6781, 0.9164], ["Br", "4a", 0.1241, 0.1728, 0.2496], ["Br", "4a", 0.2404, 0.125, 0.8831]], "relaxed_in": "r²SCAN+rVV10", "starting_structure": "a measured one from the Crystallography Open Database"}, "ground_state": {"method": "r²SCAN+rVV10", "program": "dft", "energy_above_hull_meV_per_atom": 230, "magnetic_order": "none"}, "notes_on_the_results": {"notes": ["Every transition is moved up by 0.89 eV, which makes the least direct gap 4.20 eV, as in HSE06. That is also its band gap.", "The transition across r²SCAN+rVV10's least direct gap, at Γ, is forbidden or nearly so: its Kane energy 2|p|²/m is under 0.01 eV. The first transition at that point whose mean Kane energy is 1 eV or more lies 0.57 eV higher.", "The polarisations' onsets lie close together: their spread, from where one reaches 1 per μm to where all do, is 0.04 eV.", "Up to 11 eV, the mean ε₂, smoothed by 0.1 eV, has peaks of 6.3 at 5.3 eV, 4.3 at 5.9 eV, 3.0 at 8.4 eV and 4.1 at 9.9 eV."]}, "run_times": {"this_property": ["HSE06 single point with band energies (56 atoms, 10 k-points, bands at 7 k-points): 66 s on 32 vCPUs (Intel Xeon).", "r²SCAN+rVV10 single point with independent-particle optics (56 atoms, 24 k-points, 288 bands, k·p interpolation between the k-points): 3.5 min on 16 vCPUs (Intel Xeon).", "r²SCAN+rVV10 single point with independent-particle optics (56 atoms, 24 k-points, 1 k-point for the optics, 87 empty bands): 28 s on 16 vCPUs (AMD EPYC).", "Together these used 98 vCPU-minutes."]}}